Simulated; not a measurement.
{"material": "amorphous SiO₂/largely crystalline HfO₂ with an oxide layer of Eu", "family": "dipole layers between amorphous silica and largely crystalline hafnia", "design": {"dopant": "Eu", "codopant": null, "share": 50}, "added_cations_1e14_per_cm2": {"Eu": 7.26}, "method": "Learned potentials made this structure. NEP89 quenched the two films, and PET-MAD relaxed them, and then, with every mass set to 25 u, melted the middle of the stack at 5000 K, held it at 3200 K for 4.5 ps, cooled it to 1400 K in 9 ps and then to 100 K, and relaxed it. r²SCAN in VASP at 420 eV (PAW, Γ point, dipole correction) then relaxed it for up to 12 steps, towards 0.12 eV/Å. Atoms tagged 0 stayed where the potentials put them, and those tagged 2 moved as one body. A threshold shift is the vacuum step of a blank, which is the same stack with a layer of HfO₂, less this stack's. The learned potential is poor for open 4f shells, so it melted Y in place of Eu, and only the DFT relaxation tells the two apart. There Eu is trivalent, with its 4f electrons held in the core, so their levels are left out of the gap. Our DFT code has no PAW file of Eu, Gd or Yb with 4f in the core, so VASP calculated these cells. The undoped ones are our DFT code's.", "check_against_measurements": "This method missed its check: for six elements, differences between mean shifts were 0.32 V off, where 0.25 was allowed and predicting no change gives 0.44. That supports a large change's direction, and not its size. The other quantities are unchecked. No measured shift was compared for Eu.", "limits": "There is no silicon channel, gate metal or fixed charge, and the layer was put at the interface by hand. The potentials have no explicit long-range electrostatics. PET-MAD's energies favour large dipoles more than r²SCAN's do, so it probably exaggerates differences between layers. The slab's free faces can set its gap. The melt's height is fixed by an assumed volume for each oxide, which the added thickness mostly repeats.", "note": "This is one small glass. Its step scatters from glass to glass by 0.6 to 1.2 V, depending on the layer, so only the mean of many is a prediction. A state's shares are of its weight inside VASP's PAW spheres, and another division would give other shares.", "zero_of_the_shifts": "The blank only adds HfO₂ to HfO₂, which should shift nothing, yet its vacuum step lies 0.26 ± 0.05 V from that of the stack with no layer, for an unknown cause. So the zero of these shifts is unsure by about that much, and those from the blank were mostly more negative than the measured ones.", "threshold_shift_of_all_cells_V": {"mean": -0.406, "standard_error": 0.071, "cells": 128, "mean_from_the_stack_with_no_layer": -0.141}, "r2SCAN": {"vacuum_step_hafnia_less_silica_eV": -0.789, "slab_gap_eV": 4.226, "highest_filled_state_shares": {"O": 0.85, "Si": 0.0, "Hf": 0.06, "Eu": 0.09}, "lowest_empty_state_shares": {"O": 0.16, "Si": 0.02, "Hf": 0.09, "Eu": 0.73}, "threshold_shift_V": -0.007, "largest_force_left_eV_per_angstrom": 0.075, "dopants": {"Eu": {"effective_coordination_number": 5.78, "oxygen_bond_angstrom": 2.307, "share_of_its_oxygens_on_Si": 0.47, "share_of_its_oxygens_on_Hf": 0.69}}, "Si_O_Si_bridges": 41, "oxygens_on_one_Si": 14, "O_O_bonds": 0}, "structure_from_the_learned_potentials": {"cell_angstrom": [10.5, 10.5, 29.0], "elements": "O Si O O Si O O O Si O O O Si Si O O Si O O Si Si Si O O O O O O O Si Si O O Si O Si Si O Si O O O O O O O Si O O Si O Si O Si O Si O O O Si O O O Si O O Si Si O O O O O O Hf O O Hf O Hf O Hf O O Hf O O O O O O Hf O O Hf Hf O O Hf O Hf O O O O O O Hf Hf Hf O Hf O Hf Hf O Hf O O O O Hf O O O Hf Hf O O Hf O O O Hf O O Hf O O O Hf O O O O O Eu Eu O Eu Eu Eu O Eu Eu O O O O O O Eu O O", "tags": "11101001111001111000000001101101110011010000100011111010011010010000101122212222121121212211212111112211211111222112112211221221122212111222122111111111111111111111", "positions_angstrom": [[2.982, 0.914, 9.518], [0.612, 8.574, 10.813], [5.938, 6.105, 9.003], [5.727, 4.44, 7.193], [5.935, 8.204, 10.91], [9.86, 3.636, 5.793], [4.069, 10.345, 7.532], [7.401, 7.85, 10.237], [9.148, 4.408, 12.988], [6.913, 3.853, 9.584], [5.626, 7.442, 12.264], [3.89, 1.062, 5.189], [5.192, 7.603, 5.977], [5.948, 0.925, 11.027], [0.928, 5.394, 10.253], [3.188, 5.864, 9.074], [1.643, 6.338, 9.136], [2.062, 2.992, 5.542], [9.553, 6.292, 5.951], [6.739, 4.906, 8.35], [4.602, 10.347, 5.986], [10.162, 10.208, 6.419], [0.714, 2.523, 7.729], [4.682, 3.587, 5.105], [3.867, 2.398, 7.448], [0.476, 7.361, 11.976], [1.47, 10.087, 14.193], [0.279, 1.008, 5.622], [8.978, 2.384, 9.144], [8.468, 8.588, 9.285], [3.622, 2.554, 5.828], [1.472, 7.868, 9.635], [2.672, 5.812, 12.309], [10.369, 10.394, 14.248], [6.201, 0.14, 6.154], [4.479, 6.776, 8.821], [1.938, 0.844, 10.762], [0.561, 1.444, 10.161], [4.22, 1.172, 8.474], [2.508, 1.539, 12.067], [7.399, 4.626, 5.217], [4.439, 8.884, 5.279], [8.222, 4.952, 7.664], [5.248, 6.187, 5.183], [5.45, 1.382, 9.523], [1.017, 6.368, 7.659], [5.783, 4.693, 5.6], [9.318, 7.638, 8.287], [1.553, 9.803, 11.262], [1.174, 5.797, 11.819], [4.298, 3.319, 16.749], [5.098, 4.703, 16.543], [8.7, 3.908, 11.503], [8.778, 4.847, 6.118], [6.072, 9.832, 11.067], [7.301, 9.563, 6.657], [8.658, 9.953, 5.878], [8.62, 5.67, 13.853], [5.408, 1.276, 12.529], [10.303, 7.266, 7.043], [7.42, 1.703, 11.156], [10.142, 0.188, 7.973], [4.367, 7.405, 7.348], [8.052, 2.986, 10.32], [7.586, 9.566, 8.259], [0.325, 8.695, 6.389], [10.347, 1.604, 8.74], [0.586, 2.57, 6.114], [0.254, 4.851, 12.81], [6.732, 8.081, 6.254], [9.648, 9.11, 10.318], [4.654, 7.985, 9.893], [8.725, 9.506, 21.88], [5.226, 6.783, 22.08], [1.726, 8.257, 23.466], [6.985, 0.289, 20.31], [3.468, 1.861, 23.889], [10.472, 0.42, 22.359], [5.219, 4.253, 21.883], [10.472, 5.669, 22.366], [6.578, 8.255, 16.728], [5.228, 8.256, 23.47], [3.445, 5.525, 20.249], [3.539, 0.387, 15.832], [6.974, 0.419, 22.367], [3.434, 0.319, 20.183], [6.971, 1.858, 23.894], [6.858, 3.083, 19.405], [10.476, 9.552, 23.833], [1.724, 6.782, 22.078], [8.705, 3.277, 14.101], [8.644, 3.976, 19.745], [1.722, 1.533, 22.074], [1.595, 0.078, 18.02], [8.72, 3.005, 23.47], [1.807, 9.565, 19.735], [3.459, 3.092, 19.474], [6.753, 8.374, 19.544], [10.338, 1.525, 17.53], [9.104, 2.885, 16.833], [1.72, 3.004, 23.467], [6.979, 9.552, 23.843], [0.502, 8.127, 16.508], [10.431, 2.832, 19.388], [3.475, 7.113, 23.889], [5.158, 0.031, 17.942], [1.558, 2.602, 17.091], [5.227, 4.137, 19.795], [2.265, 8.896, 15.797], [8.683, 4.602, 15.932], [10.472, 1.858, 23.89], [3.473, 5.669, 22.364], [8.724, 6.783, 22.079], [5.323, 9.631, 16.113], [1.587, 4.062, 19.743], [8.722, 1.536, 22.077], [10.439, 6.637, 17.826], [10.476, 10.315, 20.274], [3.478, 9.555, 23.841], [10.477, 7.11, 23.894], [8.878, 0.126, 18.094], [8.56, 9.572, 19.754], [5.231, 9.503, 21.884], [5.224, 1.532, 22.08], [9.122, 7.918, 18.673], [8.726, 8.256, 23.467], [6.973, 5.668, 22.368], [0.011, 5.343, 20.207], [4.19, 8.938, 14.448], [3.473, 0.419, 22.364], [6.963, 4.301, 23.844], [1.73, 9.504, 21.88], [3.639, 8.123, 17.054], [5.22, 3.007, 23.469], [6.966, 5.468, 20.208], [1.826, 5.325, 18.058], [5.3, 9.715, 19.771], [8.714, 4.255, 21.886], [6.977, 7.109, 23.895], [1.72, 4.254, 21.884], [3.254, 6.876, 18.66], [10.465, 4.301, 23.84], [3.468, 4.304, 23.841], [3.744, 8.338, 19.833], [8.818, 6.8, 16.326], [4.184, 5.463, 15.436], [3.514, 0.466, 13.587], [8.622, 9.165, 16.369], [4.996, 5.503, 18.067], [2.165, 4.349, 16.083], [7.67, 1.351, 13.629], [3.399, 1.469, 17.832], [9.519, 8.981, 14.314], [10.363, 6.997, 14.455], [7.172, 6.715, 18.187], [2.078, 7.281, 14.646], [6.678, 4.753, 16.272], [9.633, 0.774, 13.147], [0.197, 5.218, 15.916], [8.863, 5.151, 18.14], [1.403, 7.7, 18.981], [4.046, 6.854, 13.633], [6.868, 0.064, 15.23], [10.103, 0.472, 15.769]]}, "structure_after_r2SCAN": {"cell_angstrom": [10.5, 10.5, 29.0], "elements": "O Si O O Si O O O Si O O O Si Si O O Si O O Si Si Si O O O O O O O Si Si O O Si O Si Si O Si O O O O O O O Si O O Si O Si O Si O Si O O O Si O O O Si O O Si Si O O O O O O Hf O O Hf O Hf O Hf O O Hf O O O O O O Hf O O Hf Hf O O Hf O Hf O O O O O O Hf Hf Hf O Hf O Hf Hf O Hf O O O O Hf O O O Hf Hf O O Hf O O O Hf O O Hf O O O Hf O O O O O Eu Eu O Eu Eu Eu O Eu Eu O O O O O O Eu O O", "tags": "11101001111001111000000001101101110011010000100011111010011010010000101122212222121121212211212111112211211111222112112211221221122212111222122111111111111111111111", "positions_angstrom": [[3.013, 0.956, 9.549], [0.66, 8.662, 10.755], [5.947, 6.116, 8.994], [5.727, 4.44, 7.193], [5.967, 8.262, 10.887], [9.86, 3.636, 5.793], [4.069, 10.345, 7.532], [7.434, 7.887, 10.236], [9.066, 4.573, 12.9], [6.897, 3.855, 9.573], [5.694, 7.544, 12.263], [3.89, 1.062, 5.189], [5.192, 7.603, 5.977], [5.973, 0.98, 10.935], [0.877, 5.46, 10.234], [3.187, 5.871, 9.083], [1.648, 6.368, 9.128], [2.062, 2.992, 5.542], [9.553, 6.292, 5.951], [6.739, 4.906, 8.35], [4.602, 10.347, 5.986], [10.162, 10.208, 6.419], [0.714, 2.523, 7.729], [4.682, 3.587, 5.105], [3.867, 2.398, 7.448], [0.48, 7.459, 11.907], [1.308, 10.299, 14.075], [0.279, 1.008, 5.622], [8.98, 2.412, 9.083], [8.494, 8.616, 9.276], [3.622, 2.554, 5.828], [1.52, 7.918, 9.598], [2.636, 5.847, 12.252], [10.244, 10.734, 14.073], [6.201, 0.14, 6.154], [4.479, 6.776, 8.821], [1.923, 0.942, 10.75], [0.532, 1.461, 10.152], [4.22, 1.172, 8.474], [2.377, 1.776, 12.009], [7.399, 4.626, 5.217], [4.439, 8.884, 5.279], [8.222, 4.952, 7.664], [5.248, 6.187, 5.183], [5.504, 1.392, 9.422], [1.017, 6.368, 7.659], [5.783, 4.693, 5.6], [9.318, 7.638, 8.287], [1.609, 9.879, 11.237], [1.133, 5.872, 11.795], [4.18, 3.538, 16.613], [4.922, 4.944, 16.428], [8.703, 3.959, 11.436], [8.778, 4.847, 6.118], [6.076, 9.89, 11.018], [7.301, 9.563, 6.657], [8.658, 9.953, 5.878], [8.455, 5.884, 13.616], [5.363, 1.445, 12.364], [10.303, 7.266, 7.043], [7.453, 1.718, 11.075], [10.142, 0.188, 7.973], [4.367, 7.405, 7.348], [8.073, 3.01, 10.271], [7.586, 9.566, 8.259], [0.325, 8.695, 6.389], [10.347, 1.604, 8.74], [0.586, 2.57, 6.114], [0.185, 4.984, 12.801], [6.732, 8.081, 6.254], [9.69, 9.178, 10.268], [4.675, 7.994, 9.889], [8.473, 9.867, 21.675], [4.973, 7.144, 21.874], [1.474, 8.618, 23.26], [6.738, 0.636, 20.119], [3.215, 2.222, 23.683], [10.22, 0.782, 22.153], [4.966, 4.614, 21.677], [10.22, 6.03, 22.16], [6.338, 8.513, 16.509], [4.975, 8.617, 23.264], [3.212, 5.891, 20.072], [3.288, 0.577, 15.736], [6.721, 0.78, 22.161], [3.183, 0.656, 19.981], [6.719, 2.22, 23.689], [6.618, 3.44, 19.208], [10.223, 9.913, 23.627], [1.471, 7.143, 21.872], [8.604, 3.524, 14.073], [8.403, 4.299, 19.558], [1.47, 1.894, 21.868], [1.301, 0.403, 17.869], [8.467, 3.366, 23.264], [1.551, 9.894, 19.557], [3.196, 3.473, 19.34], [6.537, 8.734, 19.364], [10.118, 1.862, 17.367], [8.841, 3.213, 16.764], [1.468, 3.366, 23.261], [6.726, 9.913, 23.637], [0.281, 8.451, 16.31], [10.205, 3.193, 19.224], [3.223, 7.474, 23.683], [4.961, 0.31, 17.787], [1.317, 2.933, 16.897], [4.982, 4.467, 19.625], [2.074, 9.11, 15.621], [8.483, 4.9, 15.81], [10.22, 2.219, 23.685], [3.221, 6.031, 22.158], [8.472, 7.144, 21.873], [5.086, 9.884, 16.004], [1.336, 4.426, 19.562], [8.47, 1.897, 21.871], [10.209, 6.972, 17.663], [10.228, 10.672, 20.094], [3.225, 9.916, 23.635], [10.224, 7.471, 23.688], [8.659, 0.492, 17.926], [8.32, 9.933, 19.567], [4.978, 9.864, 21.678], [4.971, 1.893, 21.875], [8.906, 8.29, 18.467], [8.474, 8.617, 23.261], [6.72, 6.029, 22.162], [-0.222, 5.716, 20.01], [4.008, 9.164, 14.305], [3.22, 0.78, 22.158], [6.711, 4.662, 23.638], [1.477, 9.865, 21.674], [3.45, 8.388, 16.897], [4.967, 3.368, 23.263], [6.715, 5.788, 20.041], [1.596, 5.672, 17.874], [5.068, 10.026, 19.605], [8.462, 4.616, 21.68], [6.725, 7.47, 23.689], [1.468, 4.615, 21.678], [3.005, 7.197, 18.504], [10.213, 4.662, 23.634], [3.216, 4.665, 23.635], [3.496, 8.685, 19.636], [8.583, 7.111, 16.14], [4.018, 5.689, 15.314], [3.478, 0.724, 13.509], [8.396, 9.491, 16.208], [4.75, 5.778, 17.909], [1.934, 4.696, 15.818], [7.612, 1.559, 13.559], [3.17, 1.771, 17.72], [9.278, 9.386, 14.089], [10.123, 7.323, 14.255], [6.928, 7.01, 18.008], [1.906, 7.441, 14.548], [6.494, 5.066, 16.138], [9.651, 1.154, 12.923], [-0.06, 5.554, 15.795], [8.669, 5.485, 17.976], [1.173, 8.042, 18.787], [3.981, 7.044, 13.538], [6.593, 0.347, 15.114], [9.874, 0.877, 15.553]]}, "run_times": ["melt and quench of 2 cells with the learned potential PET-MAD, 64 runs (164 atoms): 2,331 to 5,099 s each on 4 vCPUs (AMD EPYC, Intel Xeon).", "r²SCAN relaxation in VASP, 128 runs (164 atoms): 930 to 4,250 s each on 16 vCPUs (AMD EPYC, Intel Xeon).", "HSE06 single point in VASP, 4 runs (164 atoms): 1,273 to 1,551 s each on 16 vCPUs (AMD EPYC)."]}